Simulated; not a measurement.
{"formula": "TiS3", "space_group": "P2_1/m", "property": "relaxed structure and ground state", "method": {"name": "r²SCANh", "program": "dft", "in_general": "The crystal is relaxed with density functional theory in a plane-wave PAW code, using r²SCANh, a hybrid of r²SCAN with a tenth of exact exchange, with spin. DFT starts from a learned potential's guess (PET-MAD or PET-OMat) where that lies near the starting structure, and from the starting structure too where the guess goes far. A few collinear magnetic orders are tried wherever a moment survives, and the relaxation keeps the starting symmetry unless such an order lowers it. All this is at 0 K, for perfectly ordered crystals, without zero-point energy, spin–orbit coupling, a Hubbard U or long-range dispersion forces. Here r²SCAN relaxes each crystal first and searches its magnetic orders. r²SCANh then relaxes it again on a coarser k-mesh, and its energy is corrected to the usual mesh by the change that r²SCAN shows between the two. That leaves an error of about 2 meV per atom in an insulator, and up to 20 in a metal. Where both functionals give a crystal no moments and a gap of over 0.15 eV, and r²SCAN shows that the coarser mesh displaces its structure, that is corrected in the same way."}, "values": {"volume_Å3_per_atom": 19.2, "density_g_per_cm3": 3.12, "band_gap_eV": 1.05, "least_direct_gap_eV": 1.05, "magnetic_order": "none"}, "structure": {"cell": {"a": 5.028, "b": 3.409, "c": 9.038, "beta": 97.49}, "sites": [["Ti", "2e", 0.2154, 0.25, 0.3518], ["S", "2e", 0.0256, 0.25, 0.8146], ["S", "2e", 0.6229, 0.25, 0.8153], ["S", "2e", 0.7386, 0.25, 0.4518]], "relaxed_in": "r²SCANh", "starting_structure": "a measured one from the Crystallography Open Database", "before_relaxation": {"space_group": "P2_1/m", "cell": {"a": 4.948, "b": 3.379, "c": 8.748, "beta": 97.62}, "sites": [["Ti", "2e", 0.2128, 0.25, 0.349], ["S", "2e", 0.0386, 0.25, 0.8236], ["S", "2e", 0.6117, 0.25, 0.827], ["S", "2e", 0.7399, 0.25, 0.4486]]}}, "measured": ["Measured at 293 K: a = 4.948 Å, b = 3.379 Å, c = 8.748 Å and β = 97.62° (Lipatov et al., Nanoscale, 2015; COD 1520546). The relaxed volume is 6.0% larger. In the measured cell, the relaxed fractional coordinates put every atom within 0.13 Å of its measured place. One S atom's nearest S in the measured crystal lies at 2.12 Å, and in the relaxed one those two lie 2.03 Å apart. Either the calculation or the measurement may be at fault, since published coordinates are often much less sure than the cell."], "notes_on_the_results": {"notes": ["Relaxed TiS₃: space group P2_1/m, 8 atoms in the primitive cell, 19.20 Å³ per atom, 3.12 g/cm³", "Neighbours: Ti has 8 S (2 at 2.45, 4 at 2.48 and 2 at 2.67 Å). S1 has 1 S at 2.03 Å and 2 Ti at 2.48 Å. S2 has 1 S at 2.03 Å and 2 Ti at 2.48 Å. S3 has 4 Ti (2 at 2.45 and 2 at 2.67 Å). The shortest Ti–Ti distance is 3.41 Å.", "The strongest bonds, judged by their lengths, form layers, and the shortest contact between those is S–S at 3.80 Å.", "Formation energy: −1.161 eV per atom, from hcp Ti (space group P6_3/mmc) and orthorhombic S₈ (space group Fddd).", "Magnetism: no moments. No lower state with moments came from a search in r²SCAN, or from a start with high spins in r²SCANh.", "r²SCAN had relaxed the crystal to 19.28 Å³ per atom.", "Band gap (r²SCANh): 1.05 eV, direct, at the zone-boundary point k = (0, 0, 0.5). The valence bands are as high at Γ, to within 0.01 eV. On this structure r²SCAN's gap is 0.47 eV, and its least direct gap is 0.48 eV. Here k is in the reciprocal axes of the conventional cell."]}, "run_times": {"this_calculation": ["r²SCAN single point, 6 runs (8 atoms): from 6 s (70 k-points) to 47 s (80 k-points, spin-polarised, light settings) on 4 vCPUs (Intel Xeon), summing to 1.9 min.", "r²SCAN relaxation, 2 runs (8 atoms): 8 s (252 k-points, 2 steps) and 16 s (126 k-points, 8 steps) on 16 vCPUs.", "r²SCANh single point, 5 runs (8 atoms): from 32 s (120 k-points) to 87 s (70 k-points, spin-polarised) on 16 vCPUs, summing to 4.6 min.", "PBEsol+U single point (8 atoms, 18 k-points, spin-polarised): 8 s on 4 vCPUs (Intel Xeon).", "r²SCANh relaxation (8 atoms, 70 k-points, 6 steps): 2.1 min on 16 vCPUs (AMD EPYC).", "r²SCAN single point with band energies (8 atoms, 150 k-points, bands at 243 k-points): 6 s on 16 vCPUs (AMD EPYC).", "r²SCAN single point with band energies, 2 runs (8 atoms, 150 k-points): 10 s (bands at 22 k-points) and 10 s (bands at 11 k-points) on 4 vCPUs (Intel Xeon).", "r²SCANh single point with band energies (8 atoms, 120 k-points, bands at 1 k-point): 67 s on 16 vCPUs (Intel Xeon).", "Together these used 2.4 vCPU-hours."]}}